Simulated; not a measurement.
{"formula": "Bi2TeO6", "space_group": "Cmce", "property": "lattice thermal conductivity", "of": {"temperature_K": 300}, "method": {"name": "harmonic phonons by finite displacements in r²SCAN", "program": "Our DFT code for the forces and phonopy 4.13 for the interpolation, with our own scripts for the force constants and sums", "known_error": "In our tests of r²SCAN, 11 of 136 crystals with a measured structure had an imaginary mode, and in 7 crystals whose lowest mode was at 20i to 73i cm⁻¹, VASP's lay within 9 cm⁻¹ of it."}, "notes": ["Wavevectors q are in the reciprocal axes of the conventional cell.", "The vibrations are calculated without spin–orbit coupling, which can shift them with such heavy atoms.", "The remaining notes are on the crystal's structure and ground state.", "A real form can lie above another if it is made at high pressure or temperature. DFT can also misrank two forms, as r²SCAN puts rutile above anatase, and hcp Co above bcc."], "values": {"conductivity_W_per_m_K": null}, "structure": {"cell": {"a": 5.387, "b": 16.665, "c": 5.386}, "sites": [["Bi", "8f", 0, 0.1729, 0.4869], ["Te", "4a", 0, 0, 0], ["O", "8e", 0.25, 0.2483, 0.25], ["O", "8e", 0.25, 0.4721, 0.25], ["O", "8f", 0, 0.1094, 0.0778]], "relaxed_in": "r²SCAN", "starting_structure": "a calculated one from the Materials Project"}, "ground_state": {"method": "r²SCAN", "program": "our DFT code", "energy_above_hull_meV_per_atom": 8, "magnetic_order": "none"}, "notes_on_the_results": {"notes": ["No conductivity was calculated, since the Boltzmann equation needs every phonon to be real.", "There are imaginary modes at 2 of the 6 wavevectors that were calculated. The lowest calculated mode is 112i cm⁻¹ at the zone-boundary point q = (1, 0, 0). It has 100% of its kinetic energy on O. O moves furthest. So the crystal would distort at 0 K, unless zero-point motion prevents it. Heat can make such a structure stable, which harmonic phonons can't show.", "The remaining notes are on the crystal's structure and ground state.", "The crystal lies 8 meV per atom above another structure of this formula, one from our own calculations in space group P2_1/c.", "Without spin–orbit coupling, a wide gap in r²SCAN of an oxide of Bi is typically within about 10% of the measured edge of absorption."]}, "run_times": {"this_property": ["Our DFT code, r²SCAN single point (18 atoms, 96 k-points): 8 s on 4 vCPUs (AMD EPYC).", "Our DFT code, r²SCAN single point, 76 runs: from 7 s (18 atoms, 96 k-points) to 67 s (36 atoms, 48 k-points) on 16 vCPUs, summing to 29 min.", "Our DFT code, r²SCAN DFPT permittivity and Born charges with their ground state (18 atoms, 75 k-points, 144-point k-mesh for the field's response in a reduced basis): 3.0 min on 16 vCPUs (Intel Xeon).", "phonopy, phonon spectrum and thermal properties from given force constants (18 atoms): 12 s on 4 vCPUs (Intel Xeon).", "phonopy, phonon density of states from given force constants (18 atoms): 4 s on 4 vCPUs (Intel Xeon).", "Together these used 8.7 vCPU-hours."]}}